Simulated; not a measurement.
{"formula": "Li2PbThSe4", "space_group": "P2/m", "property": "refractive index and optical absorption", "method": {"name": "r²SCAN+rVV10 by independent particles, moved to HSE06's gap, without excitons, local fields, phonons or spin–orbit coupling", "program": "dft", "known_error": "In our tests on 54 crystals with direct gaps over 1.2 eV, it missed the refractive index measured below the gap by 3% on average, while Abbe numbers were about a quarter too high, and absorption near the edge was often only half the measured."}, "notes": ["If p, d or f levels of Pb form a band edge, spin–orbit coupling mixes them, which can brighten a weak or forbidden transition, though not one that parity forbids, and can shrink the spread between polarisations.", "The onsets share the error of HSE06's gap. In our tests on 150 semiconductors to which it gave 1 to 4 eV, HSE06 missed the measured gap by 0.3 eV on average, and was up to about 1 eV too narrow in ionic ones.", "Coordinates of k are in the reciprocal axes of the conventional cell."], "caution": "The crystal's structure or ground state is in some doubt; see the notes after the results.", "values": {"refractive_index_at_long_wavelengths": 2.74, "electronic_permittivity": 7.53, "refractive_index_at_589_nm": 3.02, "refractive_index_at_589_nm_by_polarisation": {"nearly perpendicular to the bc plane": 2.9, "along b": 3.05, "at 6° from c": 3.11}, "birefringence_at_long_wavelengths": 0.162, "birefringence_at_589_nm": 0.216, "abbe_number": null, "onset_of_direct_absorption_at_1_per_μm_eV": 2.79, "onset_above_band_gap_eV": 1.06, "onset_of_direct_absorption_at_10_per_μm_eV": 3.2, "direct_absorption_at_589_nm_per_μm": 0, "efficiency_of_an_ideal_solar_cell_0.5_μm_thick_by_direct_absorption_percent": 6.5}, "structure": {"cell": {"a": 6.873, "b": 4.225, "c": 7.35, "beta": 110.06}, "sites": [["Li", "1a", 0, 0, 0], ["Li", "1f", 0, 0.5, 0.5], ["Pb", "1e", 0.5, 0.5, 0], ["Th", "1g", 0.5, 0, 0.5], ["Se", "2m", 0.2367, 0, 0.731], ["Se", "2n", 0.2395, 0.5, 0.2582]], "relaxed_in": "r²SCAN+rVV10", "starting_structure": "a calculated one from the Alexandria database"}, "ground_state": {"method": "r²SCAN+rVV10", "program": "dft", "energy_above_hull_meV_per_atom": 39, "magnetic_order": "none"}, "notes_on_the_results": {"notes": ["Every transition is moved up by 0.28 eV, which makes the least direct gap 2.05 eV, as in HSE06. The band gap in HSE06 is 1.74 eV, and without phonons nothing is absorbed between the two.", "The transition across r²SCAN+rVV10's least direct gap, at the zone-boundary point k = (0.5, 0, −0.5), is forbidden or nearly so: its Kane energy 2|p|²/m is under 0.01 eV. The first transition at that point whose mean Kane energy is 1 eV or more lies 1.61 eV higher.", "Direct absorption that is under 1 per μm, but can still matter in a thick piece, begins at the least direct gap of 2.05 eV.", "Some polarisation reaches 1 per μm at 2.77 eV, and at 2.96 eV all of them do, a spread of 0.19 eV. The first polarisation lies at 51° from a and the last at 22° from a, 73° apart.", "Up to 9 eV, the mean ε₂, smoothed by 0.1 eV, has peaks of 14 at 4.6 eV and 8.6 at 6.7 eV.", "The mean index rises by 0.2698 from 656 to 486 nm, for an Abbe number of 7.5, which doesn't count, since the crystal absorbs at or near those wavelengths.", "Sunlight (AM1.5G) offers 21.5 mA/cm² above the band gap of 1.74 eV, of which a film 500 nm thick on a mirror, with no reflection at its front, absorbs 5.0 by direct transitions. With only the radiative loss of a perfect absorber with that gap, a film's efficiency would be 6.5%. With so indirect a gap a real film also absorbs with a phonon's help, as silicon does, and could be far more efficient.", "The remaining notes are on the crystal's structure and ground state.", "Spin–orbit coupling narrows the gap in r²SCAN+rVV10 little, if at all. In our tests on such compounds of Pb, Bi or Po, that gap was typically 20 to 30% narrower than HSE06's, which may itself be too wide."]}, "run_times": {"this_property": ["HSE06 single point with band energies (8 atoms, 80 k-points, bands at 4 k-points): 28 s on 16 vCPUs (Intel Xeon).", "r²SCAN+rVV10 single point with independent-particle optics (8 atoms, 96 k-points, 48-point k-mesh for the optics, 97 bands, k·p interpolation between the k-points): 68 s on 4 vCPUs (Intel Xeon).", "r²SCAN+rVV10 single point with independent-particle optics (8 atoms, 96 k-points, 1 k-point for the optics, 27 empty bands): 32 s on 4 vCPUs (Intel Xeon).", "Together these used 14 vCPU-minutes."]}}